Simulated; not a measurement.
{"formula": "Ca5MgZn2", "space_group": "I4/mcm", "property": "relaxed structure and formation energy", "method": {"name": "r²SCAN", "program": "dft", "known_error": "On alloys and other crystals with few anions or none in our tests, it missed measured formation enthalpies by 0.05 eV per atom and volumes by 1.5% on average. Its competing phases and elements may have used any of our builds. Put on one zero, their energies agreed within 0.13 meV per atom in nine of ten, but about one magnetic run in fifty ended in another state."}, "notes": ["A learned potential took the relaxation's first steps, and DFT finished it. No distortion of lower symmetry was looked for, except any that an order of spins or orbitals brings, so the crystal may be unstable against one.", "The hull is built from a list of measured and predicted phases of these elements, in the same method. Most of those were relaxed by a learned potential and then loosely by DFT, which in a few left the potential's cell as it was.", "The states at the Fermi level are averaged over about 0.1 eV.", "A label such as Ca1 counts that element's sites, in the structure's order.", "The formation energy is relative to fcc Ca, hcp Mg and hcp Zn.", "Our list of phases has no other structure of this formula, so none was compared."], "values": {"formation_energy_eV_per_atom": -0.149, "energy_above_hull_meV_per_atom": 5, "cohesive_energy_eV_per_atom": 2.03, "band_gap_eV": 0.0, "states_at_fermi_level_per_eV_per_atom": 0.88, "unenhanced_sommerfeld_coefficient_mJ_per_K2_per_mol_of_atoms": 2.08, "density_g_per_cm3": 2.34, "volume_Å3_per_atom": 31.53, "magnetic_order": "none", "dimensions_of_bonding": 3, "is_polar": false, "nearest_neighbours_Å": {"Zn–Zn": 2.7, "Ca–Zn": 3.16, "Ca–Mg": 3.47}, "neighbours": {"Ca1": "4 Zn at 3.28 Å, 8 Ca at 3.71 Å and 2 Mg at 3.77 Å", "Ca2": "3 Zn (2 at 3.16 and 1 at 3.28 Å), 2 Mg at 3.47 Å and 4 Ca (2 at 3.71, 1 at 3.83 and 1 at 3.86 Å)", "Mg": "10 Ca (8 at 3.47 and 2 at 3.77 Å)", "Zn": "1 Zn at 2.70 Å and 8 Ca (4 at 3.16 and 4 at 3.28 Å)"}, "lowest_mixture_of_other_formulas": [{"formula": "Ca2Zn", "space_group": "I4/mmm", "share_of_atoms": 0.625, "formation_energy_eV_per_atom": -0.171, "structure_is_by_analogy": true}, {"formula": "Ca4MgZn", "space_group": "F-43m", "share_of_atoms": 0.25, "formation_energy_eV_per_atom": -0.121, "structure_is_by_analogy": true}, {"formula": "CaMg2", "space_group": "P6_3/mmc", "share_of_atoms": 0.125, "formation_energy_eV_per_atom": -0.131, "structure_is_from": "the Materials Project"}], "energy_above_that_mixture_meV_per_atom": 5}, "structure": {"cell": {"a": 8.185, "c": 15.062}, "sites": [["Ca", "4c", 0, 0, 0], ["Ca", "16l", 0.1667, 0.6667, 0.1401], ["Mg", "4a", 0, 0, 0.25], ["Zn", "8h", 0.3833, 0.8833, 0]], "relaxed_in": "r²SCAN", "before_relaxation": {"source": "a calculated one from the Alexandria database", "space_group": "I4/mcm", "cell": {"a": 8.216, "c": 14.922}, "sites": [["Ca", "4c", 0, 0, 0], ["Ca", "16l", 0.1653, 0.6653, 0.1414], ["Mg", "4a", 0, 0, 0.25], ["Zn", "8h", 0.3793, 0.8793, 0]]}}, "notes_on_the_results": {"notes": ["The relaxed crystal is itself among the listed phases, one from Alexandria.", "No moments survive from a start with parallel spins. The first, coarse run had moments, which died in the relaxation."]}, "run_times": {"relaxation_and_ground_state": ["The learned potential PET-MAD, first guess at the structure, which DFT may not use (16 atoms): 12 s on 4 vCPUs (AMD EPYC).", "r²SCAN single point, 3 runs (16 atoms): from 10 s (75 k-points, light settings) to 34 s (75 k-points, spin-polarised, light settings) on 4 vCPUs (AMD EPYC), summing to 71 s.", "r²SCAN single point (16 atoms, 200 k-points): 11 s on 16 vCPUs (AMD EPYC).", "r²SCAN relaxation, 2 runs (16 atoms, 75 k-points, spin-polarised, 5 steps): 20 to 21 s each on 16 vCPUs (AMD EPYC).", "r²SCAN single point with band energies (16 atoms, 5×5×5 k-mesh, bands at 61 k-points): 12 s on 16 vCPUs (AMD EPYC).", "Together these used 23 vCPU-minutes."]}}